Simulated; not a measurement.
{"material": "amorphous B₀.₆Al₀.₄O₁.₅ on monolayer WSe₂", "family": "amorphous insulators on monolayer channels", "design": {"channel": "WSe2", "host": "B", "guest": "Al", "share": 0.4, "nitrogen": 0}, "what": "one periodic stack of amorphous B₀.₆Al₀.₄O₁.₅ and monolayer WSe₂, with two interfaces", "formula": "Al24W12B36H8O94Se24", "method": "A stack is periodic, with one perfect trigonal prismatic sheet of 12 formula units between the two faces of a film of the insulator. The film was melted and quenched alone by the learned potential PET-MAD, with every mass set to 25 u, and four hydrogens on each face, which extra anions balance (two H₂O in an oxide). Restraints kept it within 21 Å, the anions apart, and each hydrogen on an anion near its face. That potential, with D3's dispersion, laid the sheet on the film and set the stack's height. Then r²SCAN+rVV10 relaxed its atoms for up to about eight steps at Γ, and r²SCAN at one other k-point lined up the sheet and the film's middle by the potentials at their atoms. The insulator's edges are medians over 6 cells of the glass alone, which PET-MAD quenched and r²SCAN relaxed. They are from PBE0 with 1/ε∞ of exact exchange, in one snapshot of PET-MAD's zero-point and 300 K vibrations. The sheet is cut from the 2H crystal, as r²SCAN+rVV10 relaxes that. Its edges are the free sheet's in HSE06, each moved as spin–orbit coupling moves r²SCAN's. The code is our DFT code, but for the crystal, the spin–orbit shifts and the glass's ε∞, which are VASP's.", "check_against_measurements": {"summary": "This method failed its check, against 20 barriers for holes by photoemission on MoS₂ and WS₂ of one or more layers. A change of insulator was 1.31 eV off (root mean square), where 0.5 was allowed and predicting no change gives 1.28. The values were 1.0 eV off, and the worst, one each of TiO₂ and ZnO, 2.5 eV. Three changes of channel on silica were 0.95 eV off, against 0.57. Six conduction edges by internal photoemission were from 0.4 eV too low to 1.4 eV too high. These figures are from before hydrogen was tethered to the anions in the melt. The channel's gap, which the barrier for electrons subtracts, is unchecked, as are the density, the permittivity and the bonds.", "properties": {}}, "caveats": ["The barriers rest on the dipoles of the film's faces, which the potential and the assumed amount of hydrogen set, and the standard errors leave that out. The potential feels no long-range field, and nothing keeps a film unpolarised. So a stack's barriers are for the film's middle, between faces whose own can differ by 2 eV. An insulator that is grown on a sheet may meet it quite differently, and its screening of the sheet's gap isn't included.", "A stack has a gap if r²SCAN gives it over 0.3 eV at its one k-point. The others are averaged in, and the mean is unsound if they are the majority.", "By our own rule, a cell is partly crystallised if its cations' strongest Bragg peak is over half a perfect crystal's. Glassy ones have 0.15 to 0.4 of it, and some lie between.", "The hybrid's gaps of these glasses can miss those of real films by about 2 eV either way. Silica's is 9.9 eV against a measured 8.9 (Afanas'ev and Stesmans, 2000).", "The quick quench leaves defects in some films, such as molecules of water, or silicon with under four anions."], "this_stack": {"electron_barrier_ev": 3.287, "hole_barrier_ev": 3.77, "r2scan_gap_at_one_k_point_ev": 2.204}, "mean_of_all_stacks": {"electron_barrier_ev": 2.21, "hole_barrier_ev": 4.847, "percent_with_a_gap": 100.0}, "partly_crystallised": false, "strongest_bragg_peak_of_the_cations": 0.148, "closest_pair_across_without_hydrogen": {"atoms": "Se–B", "angstrom": 2.11}, "hydrogens_on_no_anion": 0, "oxygens_with_two_or_more_hydrogens": 0, "quench_ps": 15.0, "structure_from_learned_potential": {"lattice_angstrom": [[11.424, 0.0, 0.0], [-5.712, 9.894, 0.0], [0.0, 0.0, 28.167]], "sites_fractional": [["W", 0.1722, 0.7206, 0.0491], ["Se", 0.8397, 0.3913, 0.9937], ["Se", 0.8384, 0.3886, 0.1067], ["W", 0.339, 0.0543, 0.0491], ["Se", 0.0067, 0.723, 0.9898], ["Se", 0.0059, 0.7221, 0.1083], ["W", 0.1729, 0.2211, 0.0496], ["Se", 0.8395, 0.8883, 0.9897], ["Se", 0.8386, 0.8885, 0.1074], ["W", 0.3378, 0.5542, 0.0492], ["Se", 0.0079, 0.2204, 0.9905], ["Se", 0.0054, 0.2205, 0.1084], ["W", 0.5042, 0.8869, 0.0493], ["Se", 0.1728, 0.5544, 0.9897], ["Se", 0.1718, 0.5541, 0.1088], ["W", 0.5047, 0.3871, 0.0488], ["Se", 0.1727, 0.0549, 0.9901], ["Se", 0.1723, 0.054, 0.1084], ["W", 0.6716, 0.7215, 0.0487], ["Se", 0.3382, 0.3875, 0.9902], ["Se", 0.3393, 0.3883, 0.1084], ["W", 0.8391, 0.0549, 0.0488], ["Se", 0.5045, 0.7208, 0.99], ["Se", 0.5053, 0.7207, 0.1082], ["W", 0.668, 0.2173, 0.049], ["Se", 0.3386, 0.8874, 0.99], ["Se", 0.338, 0.8873, 0.1084], ["W", 0.8389, 0.5603, 0.0492], ["Se", 0.5042, 0.2201, 0.9896], ["Se", 0.5054, 0.2214, 0.1083], ["W", 0.0061, 0.8882, 0.0491], ["Se", 0.671, 0.5551, 0.9896], ["Se", 0.6704, 0.5551, 0.1075], ["W", 0.0098, 0.3879, 0.0493], ["Se", 0.6704, 0.0519, 0.9904], ["Se", 0.6722, 0.0542, 0.1082], ["B", 0.7835, 0.1339, 0.4987], ["O", 0.8286, 0.7342, 0.6624], ["B", 0.5464, 0.2027, 0.4482], ["O", 0.5859, 0.2329, 0.5621], ["B", 0.8226, 0.8187, 0.4728], ["O", 0.6912, 0.4316, 0.2055], ["Al", 0.5857, 0.8736, 0.8314], ["O", 0.4703, 0.3738, 0.3341], ["O", 0.7703, 0.2437, 0.8264], ["O", 0.8539, 0.1622, 0.7016], ["O", 0.8994, 0.0367, 0.3419], ["Al", 0.3567, 0.3156, 0.5861], ["O", 0.3594, 0.4928, 0.6771], ["O", 0.3534, 0.4667, 0.2654], ["B", 0.8647, 0.1937, 0.6541], ["O", 0.5018, 0.2094, 0.4051], ["Al", 0.8041, 0.4132, 0.8315], ["O", 0.744, 0.8984, 0.2649], ["O", 0.0059, 0.7452, 0.5856], ["B", 0.1322, 0.1117, 0.4034], ["O", 0.1569, 0.1002, 0.509], ["B", 0.8274, 0.6169, 0.6623], ["B", 0.4976, 0.4933, 0.5033], ["B", 0.1791, 0.7696, 0.8315], ["O", 0.9002, 0.5325, 0.5457], ["O", 0.5986, 0.4662, 0.4874], ["B", 0.862, 0.5069, 0.3058], ["O", 0.2043, 0.2257, 0.2709], ["O", 0.1389, 0.3602, 0.2288], ["O", 0.617, 0.7569, 0.8052], ["O", 0.4599, 0.1634, 0.4874], ["O", 0.4752, 0.5772, 0.4764], ["O", 0.8872, 0.6125, 0.274], ["Al", 0.8206, 0.0538, 0.2903], ["O", 0.7861, 0.6898, 0.4837], ["O", 0.8997, 0.7692, 0.7599], ["O", 0.9321, 0.9146, 0.5003], ["O", 0.3513, 0.1663, 0.5572], ["B", 0.8457, 0.369, 0.92], ["B", 0.1304, 0.1663, 0.7709], ["O", 0.5203, 0.1996, 0.6683], ["B", 0.4794, 0.1909, 0.5346], ["O", 0.9412, 0.8986, 0.8567], ["Al", 0.8096, 0.8006, 0.7152], ["B", 0.991, 0.5923, 0.5105], ["B", 0.12, 0.5596, 0.4489], ["B", 0.5734, 0.6635, 0.7717], ["O", 0.237, 0.6012, 0.4678], ["O", 0.5586, 0.978, 0.7868], ["Al", 0.6892, 0.1672, 0.5802], ["B", 0.9092, 0.6103, 0.5845], ["O", 0.9805, 0.1652, 0.8521], ["O", 0.5787, 0.9909, 0.5738], ["O", 0.8271, 0.7305, 0.1966], ["O", 0.766, 0.2114, 0.6354], ["O", 0.6893, 0.9959, 0.8687], ["O", 0.4948, 0.0112, 0.7092], ["O", 0.841, 0.4585, 0.8912], ["B", 0.1475, 0.5272, 0.359], ["O", 0.4695, 0.3593, 0.6338], ["O", 0.0606, 0.425, 0.3313], ["B", 0.4799, 0.9249, 0.7453], ["B", 0.0911, 0.8054, 0.5483], ["O", 0.1464, 0.416, 0.6389], ["B", 0.7181, 0.5569, 0.4673], ["O", 0.2512, 0.2164, 0.3995], ["O", 0.3105, 0.5322, 0.8441], ["O", 0.8674, 0.8149, 0.3331], ["O", 0.2375, 0.2872, 0.783], ["O", 0.1202, 0.0464, 0.7847], ["O", 0.192, 0.2525, 0.6042], ["Al", 0.4476, 0.7406, 0.3626], ["B", 0.5154, 0.3052, 0.8283], ["O", 0.189, 0.6539, 0.836], ["B", 0.5598, 0.149, 0.7039], ["O", 0.0741, 0.7679, 0.8091], ["O", 0.282, 0.6435, 0.658], ["O", 0.0393, 0.1739, 0.7408], ["O", 0.3874, 0.7943, 0.7442], ["O", 0.969, 0.1936, 0.6284], ["O", 0.4434, 0.3562, 0.8468], ["O", 0.9035, 0.5677, 0.3511], ["B", 0.1839, 0.9782, 0.337], ["O", 0.0801, 0.0027, 0.3638], ["Al", 0.3951, 0.2328, 0.3688], ["B", 0.2362, 0.3532, 0.2565], ["O", 0.2826, 0.886, 0.8522], ["O", 0.4193, 0.7716, 0.8589], ["Al", 0.0082, 0.8867, 0.8033], ["Al", 0.8835, 0.2967, 0.3275], ["O", 0.6439, 0.2322, 0.7403], ["Al", 0.8299, 0.1541, 0.8647], ["O", 0.4664, 0.8004, 0.5211], ["Al", 0.411, 0.6826, 0.4758], ["Al", 0.6958, 0.761, 0.3011], ["O", 0.1899, 0.9362, 0.5508], ["B", 0.7609, 0.1999, 0.4252], ["O", 0.7629, 0.8558, 0.4393], ["O", 0.6493, 0.6046, 0.2735], ["O", 0.8237, 0.5531, 0.7054], ["O", 0.4915, 0.785, 0.4235], ["O", 0.1259, 0.85, 0.3216], ["O", 0.4661, 0.5317, 0.773], ["O", 0.9947, 0.5157, 0.4725], ["O", 0.543, 0.6743, 0.3343], ["B", 0.0066, 0.3124, 0.2361], ["B", 0.3019, 0.6424, 0.8456], ["O", 0.6745, 0.2241, 0.4547], ["B", 0.9438, 0.9521, 0.3474], ["B", 0.2266, 0.0636, 0.5383], ["O", 0.8164, 0.2014, 0.5383], ["B", 0.2639, 0.5161, 0.6572], ["O", 0.9313, 0.2218, 0.2728], ["O", 0.9426, 0.3555, 0.2057], ["O", 0.3065, 0.0795, 0.3343], ["O", 0.8467, 0.1731, 0.455], ["Al", 0.2543, 0.7197, 0.7035], ["O", 0.5595, 0.4, 0.7105], ["Al", 0.3482, 0.4158, 0.8173], ["O", 0.8785, 0.4961, 0.7798], ["B", 0.9147, 0.0964, 0.7221], ["O", 0.0811, 0.5432, 0.4012], ["O", 0.0839, 0.7275, 0.5096], ["B", 0.5158, 0.3169, 0.6681], ["O", 0.8284, 0.5501, 0.6221], ["O", 0.7268, 0.1188, 0.3204], ["O", 0.0374, 0.067, 0.4374], ["B", 0.1045, 0.285, 0.6239], ["Al", 0.6558, 0.9208, 0.4387], ["O", 0.4264, 0.4339, 0.5427], ["O", 0.667, 0.9943, 0.4963], ["Al", 0.6127, 0.1522, 0.7987], ["O", 0.8503, 0.2584, 0.9148], ["B", 0.6334, 0.0252, 0.3522], ["Al", 0.4857, 0.5089, 0.3043], ["O", 0.8421, 0.9597, 0.7243], ["O", 0.669, 0.0548, 0.4], ["Al", 0.9679, 0.6576, 0.7518], ["O", 0.6478, 0.3981, 0.8077], ["O", 0.8144, 0.3803, 0.2948], ["O", 0.5325, 0.9059, 0.3381], ["Al", 0.7546, 0.5878, 0.2315], ["O", 0.4872, 0.1733, 0.8267], ["Al", 0.7121, 0.419, 0.7439], ["O", 0.7817, 0.5213, 0.4349], ["O", 0.2792, 0.6179, 0.354], ["O", 0.1083, 0.7082, 0.7178], ["O", 0.6308, 0.6805, 0.7263], ["Al", 0.8905, 0.4779, 0.4099], ["B", 0.5628, 0.9235, 0.5342], ["Al", 0.489, 0.51, 0.7097], ["Al", 0.96, 0.7287, 0.3227], ["O", 0.8353, 0.3077, 0.3897], ["B", 0.0403, 0.0279, 0.4834], ["H", 0.8074, 0.8002, 0.2056], ["H", 0.2782, 0.2264, 0.2879], ["H", 0.8559, 0.3389, 0.2169], ["H", 0.6458, 0.3543, 0.2259], ["H", 0.2968, 0.9747, 0.8439], ["H", 0.9794, 0.0799, 0.855], ["H", 0.855, 0.831, 0.8684], ["H", 0.384, 0.8358, 0.8639]]}, "structure_after_r2scan": {"lattice_angstrom": [[11.424, 0.0, 0.0], [-5.712, 9.894, 0.0], [0.0, 0.0, 28.167]], "sites_fractional": [["W", 0.1808, 0.7393, 0.0489], ["Se", 0.8499, 0.4103, 0.9937], ["Se", 0.8498, 0.4092, 0.1066], ["W", 0.3492, 0.075, 0.049], ["Se", 0.017, 0.7433, 0.989], ["Se", 0.0164, 0.7419, 0.1087], ["W", 0.1825, 0.2399, 0.0495], ["Se", 0.8495, 0.9089, 0.9899], ["Se", 0.8493, 0.9084, 0.1078], ["W", 0.3495, 0.575, 0.0492], ["Se", 0.0183, 0.2398, 0.9899], ["Se", 0.0168, 0.2408, 0.1091], ["W", 0.5157, 0.9065, 0.0497], ["Se", 0.1838, 0.5744, 0.9893], ["Se", 0.183, 0.5741, 0.1089], ["W", 0.5169, 0.4076, 0.0487], ["Se", 0.1829, 0.0747, 0.9896], ["Se", 0.1828, 0.0738, 0.1087], ["W", 0.6813, 0.7409, 0.0488], ["Se", 0.349, 0.4073, 0.9899], ["Se", 0.3502, 0.4079, 0.1084], ["W", 0.8496, 0.0761, 0.0492], ["Se", 0.5152, 0.7413, 0.9896], ["Se", 0.5157, 0.7402, 0.1089], ["W", 0.6783, 0.2368, 0.0493], ["Se", 0.3492, 0.907, 0.9901], ["Se", 0.3477, 0.9069, 0.1082], ["W", 0.8492, 0.5808, 0.0489], ["Se", 0.5151, 0.2402, 0.9892], ["Se", 0.515, 0.2409, 0.1087], ["W", 0.0171, 0.908, 0.049], ["Se", 0.6813, 0.5757, 0.9889], ["Se", 0.681, 0.5751, 0.108], ["W", 0.0206, 0.407, 0.0492], ["Se", 0.68, 0.0711, 0.9905], ["Se", 0.6822, 0.074, 0.1092], ["B", 0.7948, 0.1359, 0.4988], ["O", 0.8035, 0.7168, 0.6626], ["B", 0.5533, 0.1989, 0.4476], ["O", 0.5892, 0.2321, 0.5613], ["B", 0.8283, 0.8154, 0.4711], ["O", 0.7052, 0.4367, 0.2034], ["Al", 0.5653, 0.8654, 0.8341], ["O", 0.4825, 0.3743, 0.3339], ["O", 0.7556, 0.2377, 0.8282], ["O", 0.8414, 0.1474, 0.7006], ["O", 0.9136, 0.0401, 0.3392], ["Al", 0.3548, 0.3093, 0.5848], ["O", 0.3411, 0.478, 0.679], ["O", 0.3656, 0.4677, 0.2655], ["B", 0.8613, 0.1863, 0.6538], ["O", 0.5108, 0.2027, 0.4039], ["Al", 0.7924, 0.4082, 0.8323], ["O", 0.7504, 0.9006, 0.2641], ["O", 0.9949, 0.7393, 0.5873], ["B", 0.1436, 0.1089, 0.4005], ["O", 0.1672, 0.0944, 0.5046], ["B", 0.8086, 0.6026, 0.6615], ["B", 0.4979, 0.4849, 0.5013], ["B", 0.1581, 0.7556, 0.8326], ["O", 0.8977, 0.5305, 0.5448], ["O", 0.5997, 0.4603, 0.4844], ["B", 0.8703, 0.5074, 0.3059], ["O", 0.2148, 0.226, 0.2686], ["O", 0.1497, 0.3666, 0.2302], ["O", 0.5932, 0.7482, 0.8064], ["O", 0.4644, 0.1604, 0.4864], ["O", 0.4687, 0.5644, 0.4745], ["O", 0.8975, 0.6114, 0.2732], ["Al", 0.8304, 0.057, 0.2886], ["O", 0.7838, 0.6854, 0.4832], ["O", 0.8815, 0.7537, 0.7589], ["O", 0.9421, 0.9094, 0.4973], ["O", 0.3538, 0.1611, 0.5564], ["B", 0.8451, 0.3753, 0.9202], ["B", 0.1124, 0.1529, 0.7744], ["O", 0.5127, 0.1941, 0.669], ["B", 0.483, 0.1886, 0.5336], ["O", 0.9127, 0.875, 0.8563], ["Al", 0.7894, 0.7863, 0.7155], ["B", 0.9924, 0.5949, 0.511], ["B", 0.1274, 0.5655, 0.4493], ["B", 0.552, 0.6541, 0.7733], ["O", 0.2439, 0.6107, 0.4691], ["O", 0.5386, 0.9686, 0.7884], ["Al", 0.6941, 0.1685, 0.579], ["B", 0.8998, 0.6038, 0.5842], ["O", 0.9543, 0.1434, 0.8543], ["O", 0.5861, 0.9916, 0.5726], ["O", 0.8491, 0.7407, 0.1993], ["O", 0.7697, 0.2134, 0.6342], ["O", 0.664, 0.9926, 0.8707], ["O", 0.4806, 0.0027, 0.7098], ["O", 0.8364, 0.4616, 0.8907], ["B", 0.1563, 0.5274, 0.3594], ["O", 0.46, 0.3524, 0.6345], ["O", 0.0684, 0.4248, 0.332], ["B", 0.463, 0.9165, 0.7464], ["B", 0.0842, 0.8035, 0.5513], ["O", 0.1412, 0.4091, 0.6334], ["B", 0.7202, 0.5538, 0.4655], ["O", 0.2639, 0.2123, 0.3986], ["O", 0.2917, 0.5209, 0.8467], ["O", 0.8797, 0.8173, 0.3302], ["O", 0.2203, 0.2727, 0.7873], ["O", 0.0993, 0.0312, 0.7871], ["O", 0.1872, 0.2436, 0.6004], ["Al", 0.4578, 0.7389, 0.3621], ["B", 0.5035, 0.3007, 0.8298], ["O", 0.1696, 0.6407, 0.8362], ["B", 0.5469, 0.1406, 0.7055], ["O", 0.0555, 0.7543, 0.8084], ["O", 0.2694, 0.6329, 0.6586], ["O", 0.0235, 0.1638, 0.7437], ["O", 0.3698, 0.7859, 0.7447], ["O", 0.967, 0.1836, 0.6297], ["O", 0.4332, 0.3532, 0.8486], ["O", 0.9153, 0.5716, 0.3508], ["B", 0.1972, 0.9789, 0.334], ["O", 0.0937, 0.0049, 0.3599], ["Al", 0.4078, 0.231, 0.3672], ["B", 0.2472, 0.3557, 0.2562], ["O", 0.257, 0.8706, 0.8551], ["O", 0.3983, 0.7606, 0.8611], ["Al", 0.9858, 0.8698, 0.8036], ["Al", 0.8908, 0.2971, 0.3278], ["O", 0.6299, 0.2222, 0.7421], ["Al", 0.8112, 0.1471, 0.8678], ["O", 0.4837, 0.7981, 0.5204], ["Al", 0.4174, 0.6803, 0.4753], ["Al", 0.7054, 0.7622, 0.299], ["O", 0.1816, 0.9346, 0.5562], ["B", 0.7703, 0.201, 0.4256], ["O", 0.7709, 0.8552, 0.4375], ["O", 0.6601, 0.6051, 0.2723], ["O", 0.8074, 0.5379, 0.7042], ["O", 0.4993, 0.783, 0.4233], ["O", 0.1381, 0.8503, 0.3189], ["O", 0.4454, 0.5213, 0.7745], ["O", 0.0013, 0.5236, 0.4721], ["O", 0.5547, 0.6748, 0.3337], ["B", 0.0179, 0.3228, 0.237], ["B", 0.2825, 0.6309, 0.8474], ["O", 0.6815, 0.2216, 0.4555], ["B", 0.9567, 0.9542, 0.344], ["B", 0.2284, 0.059, 0.5382], ["O", 0.8241, 0.2036, 0.5384], ["B", 0.2521, 0.5056, 0.6564], ["O", 0.938, 0.2263, 0.2717], ["O", 0.96, 0.3768, 0.2087], ["O", 0.3204, 0.0798, 0.3318], ["O", 0.8586, 0.1775, 0.4554], ["Al", 0.2394, 0.7089, 0.7035], ["O", 0.5437, 0.3899, 0.7122], ["Al", 0.3314, 0.4058, 0.82], ["O", 0.864, 0.4857, 0.7794], ["B", 0.9008, 0.0835, 0.7236], ["O", 0.0896, 0.5441, 0.4015], ["O", 0.0838, 0.7305, 0.5121], ["B", 0.5049, 0.3097, 0.6692], ["O", 0.8142, 0.5403, 0.6205], ["O", 0.7373, 0.119, 0.3212], ["O", 0.0454, 0.0603, 0.4337], ["B", 0.0998, 0.2761, 0.6209], ["Al", 0.6624, 0.9182, 0.4389], ["O", 0.4331, 0.4277, 0.5421], ["O", 0.6811, 0.9948, 0.4963], ["Al", 0.5978, 0.1435, 0.8013], ["O", 0.8465, 0.2628, 0.9155], ["B", 0.6443, 0.025, 0.3528], ["Al", 0.4988, 0.5093, 0.3038], ["O", 0.8291, 0.947, 0.7265], ["O", 0.6798, 0.0548, 0.4007], ["Al", 0.9528, 0.6453, 0.7509], ["O", 0.6353, 0.3926, 0.8085], ["O", 0.819, 0.3796, 0.2965], ["O", 0.5433, 0.9055, 0.3389], ["Al", 0.7677, 0.5914, 0.2301], ["O", 0.474, 0.1686, 0.8283], ["Al", 0.6982, 0.4091, 0.7448], ["O", 0.7878, 0.5227, 0.4333], ["O", 0.2885, 0.6166, 0.3546], ["O", 0.0925, 0.6966, 0.7165], ["O", 0.6108, 0.67, 0.728], ["Al", 0.8982, 0.4801, 0.4093], ["B", 0.576, 0.9232, 0.5336], ["Al", 0.4713, 0.4984, 0.7119], ["Al", 0.9718, 0.7301, 0.3204], ["O", 0.8424, 0.3087, 0.3901], ["B", 0.0495, 0.0222, 0.4796], ["H", 0.8184, 0.8049, 0.2018], ["H", 0.2898, 0.2253, 0.2842], ["H", 0.8704, 0.3563, 0.218], ["H", 0.6432, 0.3568, 0.2205], ["H", 0.2666, 0.9579, 0.8481], ["H", 0.948, 0.0559, 0.8579], ["H", 0.84, 0.7999, 0.8722], ["H", 0.3619, 0.8231, 0.8675]]}, "definitions": "The barrier for holes is the channel's valence edge less the insulator's, and that for electrons is the insulator's conduction edge less the channel's. By our own rule, the glass's valence edge passes over one filled level for every 20 anions, which in oxides usually puts it 0.2 to 0.7 eV under the highest, and with nitrogen can put it further. Its conduction edge passes over up to as many empty levels that are spread over fewer than ten atoms.", "run_times": ["r²SCAN and HSE06 on the channel in our DFT code, 2 runs (3 to 12 atoms): 24 to 45 s each on 16 vCPUs (AMD EPYC, Intel Xeon).", "melt, quench and vibrations of the glass with PET-MAD, 6 runs (125 atoms): 2,730 to 4,845 s each on 4 vCPUs (AMD EPYC).", "r²SCAN relaxation of the glass in our DFT code, 6 runs (125 atoms): 120 to 436 s each on 16 vCPUs (AMD EPYC, Intel Xeon).", "levels of the glass in our DFT code, once with HSE06 and twice with dielectric-dependent PBE0, 6 runs (125 atoms): 251 to 324 s each on 16 vCPUs (AMD EPYC, Intel Xeon).", "melt and quench of the film with PET-MAD, 16 runs (162 atoms): 988 to 3,281 s each on 4 vCPUs (AMD EPYC, Intel Xeon).", "relaxation of the sheet on the film with PET-MAD and D3, 16 runs (198 atoms): 589 to 755 s each on 4 vCPUs (AMD EPYC).", "r²SCAN+rVV10 relaxation of the stack in our DFT code, 16 runs (198 atoms): 75 to 157 s each on 16 vCPUs (AMD EPYC, Intel Xeon)."]}